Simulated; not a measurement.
{"formula": "Ag3RhF6", "space_group": "Fmmm", "property": "spin–orbit splittings at the band edges", "method": {"name": "r²SCAN with spin–orbit coupling", "program": "dft", "known_error": "In our tests on 11 semiconductors with no atom heavier than tellurium, r²SCAN's split-off energies were typically 5% under the measured ones (in Carrier and Wei, arXiv:cond-mat/0403409), while its gaps are usually too narrow, and its spin splittings have had only one test against measurement (Sakano et al., arXiv:1205.3005)."}, "notes": ["The bands, and so the gap, were made self-consistent with spin–orbit coupling, with no atom moved.", "The crystal has an inversion, which with time reversal keeps every level twofold, so no band's spins are split.", "Coordinates of k are in the reciprocal axes of the conventional cell.", "The remaining notes are on the crystal's structure and ground state.", "r²SCAN puts Cu's and Ag's filled d levels too high, so such a compound's gap is typically 1 to 2 eV too narrow, and can close."], "caution": "Some of these results are doubtful; see the notes after them.", "values": {"r²SCAN_gap_without_the_coupling_eV": 0.94, "r²SCAN_gap_with_the_coupling_eV": 0.91, "valence_top_at": "zone-boundary point k = (0, 1, 0)", "conduction_bottom_at": "Γ", "valence_spin_splitting_meV": 0, "valence_spin_splitting_coefficient_α_eV_Å": 0, "conduction_spin_splitting_meV": 0, "conduction_spin_splitting_coefficient_α_eV_Å": 0}, "structure": {"cell": {"a": 7.036, "b": 8.325, "c": 10.3}, "sites": [["Ag", "4a", 0, 0, 0], ["Ag", "8f", 0.25, 0.25, 0.25], ["Rh", "4b", 0, 0, 0.5], ["F", "8h", 0, 0.2638, 0], ["F", "16n", 0.2004, 0, 0.3657]], "relaxed_in": "r²SCAN", "starting_structure": "a calculated one from the Alexandria database"}, "ground_state": {"method": "r²SCAN", "program": "dft", "energy_above_hull_meV_per_atom": 60, "magnetic_order": "none"}, "notes_on_the_results": {"notes": ["Without the coupling, the valence edge at the zone-boundary point k = (0, 1, 0) has three levels within 280 meV. With it, the second pair of levels there lies 265 meV lower than the first, and the third 356 meV lower. The closest fit to one threefold level has a split-off energy of 183 meV, with the reverse of the coupling's sign in p orbitals. That doesn't count as a value, since unrelated levels can fit an energy so far under their spread by chance.", "Without the coupling, the conduction edge isn't a threefold level that lies clear of the other bands, so it gets no split-off energy.", "The remaining notes are on the crystal's structure and ground state.", "The crystal lies 60 meV per atom above another structure of this formula, one built by analogy with a form of Rb₃RhF₆, in space group P2_1/c."]}, "run_times": {"this_property": ["r²SCAN+SOC single point with band energies (10 atoms, 96 k-points, with a search for the band edges over many further k-points): 11 s on 16 vCPUs (AMD EPYC)."]}}